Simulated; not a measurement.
{"formula": "Sc3AlSe6", "space_group": "Cmc2_1", "property": "orbital make-up of the electronic states", "method": {"name": "r²SCAN, with Löwdin's projections of the states", "program": "our DFT code", "known_error": "In our tests on 61 crystals, our DFT code and VASP agreed within 0.05 eV on a centre and 1 point on a share nine times in ten, but another choice of orbitals often changes a share by 10 to 60% of itself, and typically moves a centre by 0.1 eV, or by 0.3 for an early metal's d and 0.7 for a metal's p."}, "notes": ["Our DFT code projects the states on free atoms' orbitals, made orthogonal by Löwdin's method, and our own script averages over energy, so counts and shares are approximate.", "A shell's centre is the mean energy of the middle 80% of its filled states, over all its element's atoms, and its marks are the means around their 10% and 90% points. Its count includes its share of the bonds, so a formally empty shell has one too.", "Energies are from the valence-band top, and states are counted down to −17 eV. A shell may have gaps between its marks, so its centre is a mean and needn't be a level. Weight in a distant band can pull a mark far out, and the centre too.", "The shares of the highest filled and the lowest empty state are means over any states that are degenerate with them. Those within 0.3 eV can differ, since a flatter band nearby can outweigh that state.", "The rest of the states lies in shells that aren't named, such as most elements' outer s, or in no orbital, as between the atoms. Most metals' empty p shells aren't projected on, so their neighbours' counts and shares take in part of that weight.", "The d shell of Sc is wide enough to take in part of the neighbours' states, so its weight in the filled states can be too high.", "These states are calculated without spin–orbit coupling, which would split Se 4p.", "The remaining notes are on the crystal's structure and ground state.", "The gap in r²SCAN is typically 20 to 30% too narrow, by our tests."], "structure": {"cell": {"a": 10.691, "b": 13.354, "c": 6.459}, "sites": [["Sc", "4a", 0, 0.0942, 0], ["Sc", "8b", 0.1837, 0.403, 0.1033], ["Al", "4a", 0, 0.2943, 0.6365], ["Se", "4a", 0, 0.2832, 0.2701], ["Se", "4a", 0, 0.4588, 0.7879], ["Se", "8b", 0.1639, 0.0361, 0.2998], ["Se", "8b", 0.1698, 0.225, 0.8243]], "relaxed_in": "r²SCAN", "starting_structure": "a calculated one from the Alexandria database"}, "values": {"filled_shells": {"Sc 3d": {"electrons_per_atom": 1.6, "centre_eV": null, "lower_mark_eV": null, "upper_mark_eV": -0.7}, "Al 3p": {"electrons_per_atom": 1.7, "centre_eV": null, "lower_mark_eV": null, "upper_mark_eV": -1.7}, "Se 4p": {"electrons_per_atom": 4.7, "centre_eV": -2.42, "lower_mark_eV": -4.4, "upper_mark_eV": -0.7}}, "shares_within_0.3_eV_of_the_valence_band_top_percent": {"Se 4p": 84, "Sc 3d": 13, "the rest": 2}, "shares_within_0.3_eV_of_the_conduction_band_bottom_percent": {"Sc 3d": 84, "Se 4p": 6, "Al 3p": 2, "the rest": 9}, "shares_of_the_highest_filled_state_percent": {"Se 4p": 83, "Sc 3d": 15, "the rest": 2}, "shares_of_the_lowest_empty_state_percent": {"Sc 3d": 86, "Se 4p": 4, "Al 3p": 2, "the rest": 9}}, "ground_state": {"method": "r²SCAN", "program": "our DFT code", "energy_above_hull_meV_per_atom": 105, "magnetic_order": "none"}, "notes_on_the_results": {"notes": ["Part of Sc 3d lies far down, among the s bands, which pull its lower mark down to −8.1 eV, and can pull its centre too, which comes out at −2.29 eV, so neither is given as a value.", "Part of Al 3p lies far down, among the s bands, which pull its lower mark down to −12.9 eV, and can pull its centre too, which comes out at −6.38 eV, so neither is given as a value."]}, "run_times": {"this_property": ["Our DFT code, r²SCAN single point with density of states (20 atoms, 36 k-points, 441-point k-mesh for the density of states): 58 s on 16 vCPUs (AMD EPYC)."]}}